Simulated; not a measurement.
{"formula": "La6ZnGe2S14", "space_group": "P3", "property": "Pockels effect", "method": {"name": "r²SCAN perturbation theory for χ⁽²⁾, the Raman tensors, the Born charges and the vibrations at Γ, in a clamped cell at 0 K and at low optical frequency", "program": "The DFT code, with our own scripts for combining those by Veithen, Gonze and Ghosez's formula", "known_error": "In our tests on ten bulk crystals with gaps over 1.5 eV in r²SCAN, a main entry was typically 16% from the measured one and 0.6 to 1.3 times it, but three or four times off against films of AlN and GaN, and other entries were rougher."}, "notes": ["r is in Voigt's notation, with x along a and z along c. Symmetry gives the entries that aren't listed, and all change sign in the inverted crystal.", "Each largest value is over all polarisations of the light and directions of the field. The field's sense, which isn't given, is the one that makes r positive, and its parts' signs follow that.", "A field E changes the refractive index n by −n³rE/2.", "The remaining notes are on the crystal's structure and ground state.", "The gap in r²SCAN is typically 20 to 30% too narrow, by our tests."], "structure": {"cell": {"a": 10.365, "c": 5.853}, "sites": [["La", "3d", 0.125, 0.3547, 0], ["La", "3d", 0.357, 0.2301, 0.4952], ["Zn", "1a", 0, 0, 0.7433], ["Ge", "1b", "1/3", "2/3", 0.4188], ["Ge", "1c", "2/3", "1/3", 0.91], ["S", "1b", "1/3", "2/3", 0.7905], ["S", "1c", "2/3", "1/3", 0.2827], ["S", "3d", 0.0868, 0.2418, 0.5277], ["S", "3d", 0.1082, 0.5868, 0.2696], ["S", "3d", 0.2442, 0.159, 1.0015], ["S", "3d", 0.522, 0.1077, 0.7632]], "relaxed_in": "r²SCAN", "starting_structure": "a guess, made by putting other elements into another crystal's structure, and relaxing or resizing it with learned potentials"}, "values": {"largest_r_pm_per_V": 1.01, "largest_n3r_pm_per_V": 16.8, "largest_n3r_over_the_permittivity_along_the_field_pm_per_V": 0.67, "of_the_largest_r": {"light_polarised": "at θ = 85° from z and φ = 41° from x", "field": "at θ = 16° from z and φ = −165° from x", "electrons_part_pm_per_V": -0.34, "ions_part_pm_per_V": 1.34, "clamped_permittivity_along_the_field": 29.1, "vibrations_that_give_most": [{"frequency_cm-1": 33, "part_pm_per_V": 0.71, "kinetic_energy": "78% on Zn and 17% on La"}, {"frequency_cm-1": 115, "part_pm_per_V": 0.36, "kinetic_energy": "65% on S, 22% on Ge and 13% on La"}, {"frequency_cm-1": 136, "part_pm_per_V": 0.36, "kinetic_energy": "52% on La and 42% on S"}]}, "of_the_largest_n3r_over_the_permittivity": {"light_polarised": "at θ = 70° from z and φ = 41° from x", "field": "at θ = 58° from z and φ = −165° from x", "refractive_index": 2.554, "r_pm_per_V": 0.81, "electrons_part_pm_per_V": 0.14, "ions_part_pm_per_V": 0.67, "clamped_permittivity_along_the_field": 20.1, "vibrations_that_give_most": [{"frequency_cm-1": 33, "part_pm_per_V": 0.35, "kinetic_energy": "78% on Zn and 17% on La"}, {"frequency_cm-1": 115, "part_pm_per_V": 0.19, "kinetic_energy": "65% on S, 22% on Ge and 13% on La"}]}, "r_pm_per_V": {"r13": -0.98, "r51": 0.33, "r22": -0.22, "r33": 0.2, "r41": 0.16, "r11": -0.03}, "electrons_parts_pm_per_V": {"r13": 0.41, "r51": 0.41, "r22": -0.14, "r33": -0.5, "r41": 0.0, "r11": 0.04}, "ions_parts_pm_per_V": {"r13": -1.39, "r51": -0.08, "r22": -0.08, "r33": 0.7, "r41": 0.16, "r11": -0.07}, "refractive_indices_for_light_polarised": {"across c": 2.553, "along c": 2.562}}, "ground_state": {"method": "r²SCAN", "program": "dft", "energy_above_hull_meV_per_atom": 0, "magnetic_order": "none"}, "notes_on_the_results": {"notes": ["The electrons' response keeps r²SCAN's own gap, which is about 2.3 eV on its k-mesh, though a mesh can miss the band edges. The cell is clamped, as above its acoustic resonances, so the part that a piezoelectric strain adds is left out.", "An assumed error of 0.06 eV/Å² in the force constants could change the largest r by about 0.18 pm/V.", "The product n³r is largest for about the same light and field as r.", "An assumed error of 0.06 eV/Å² in the force constants could change the r in the largest n³r over the permittivity by about 0.11 pm/V."]}, "run_times": {"this_property": ["r²SCAN DFPT Raman tensors and χ⁽²⁾ with their ground state (23 atoms, 36 k-points, 45-point k-mesh for the density and further k-points of its own for the field's response): 2.6 min on 16 vCPUs (AMD EPYC).", "r²SCAN DFPT Γ-point phonons, permittivity and Born charges with their ground state (23 atoms, 36 k-points, further k-points of its own for the field's response): 3.3 min on 16 vCPUs (Intel Xeon).", "r²SCAN DFPT Γ-point phonons with their ground state (23 atoms, 144 k-points): 10 min on 16 vCPUs (Intel Xeon).", "Together these used 4.2 vCPU-hours."]}}